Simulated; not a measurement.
{"formula": "Sr2PrSbO6", "space_group": "P2_1/c", "property": "elastic stiffness", "method": {"name": "r²SCAN, from the stresses under strains of about 1% with the atoms relaxed, at 0 K", "program": "our DFT code", "known_error": "In our tests of r²SCAN on semiconductors and insulators without moments, the bulk modulus was typically 6% from the measured one (167 crystals), and the shear modulus 4%, mostly too high (57)."}, "notes": ["The constants are the independent ones, in Voigt's notation, with x along a and y in the plane of a and b.", "The first three moduli are a polycrystal's, as Hill's means of Reuss's and Voigt's bounds, and they give the sound speeds and the Debye temperature. The hydrostatic bulk modulus is a single crystal's, in the limit of zero pressure. The minimum conductivity is Cahill's estimate of what vibrations alone would carry in the same solid fully disordered, at high temperature, and isn't the crystal's.", "An elastically stable crystal can still have unstable vibrations.", "With 4f held in the core, any softening from those electrons' order or their response to a strain is left out. In our tests on 19 such crystals of trivalent lanthanides, eight of them elements, the bulk modulus was typically 4% from the measured one.", "The values leave out spin–orbit coupling.", "The remaining notes are on the crystal's structure and ground state.", "Pr is calculated as trivalent, with its 4f electrons held in the core, so their moment and levels are left out. Its PAW file is pslibrary's, regenerated with an added f projector that was set by agreement with VASP.", "Pr's filled 4f level can really lie above the anions' bands, and narrow the gap greatly.", "The gap in r²SCAN is usually too narrow, unless a real 4f level lies inside it.", "The ground state's values with spin–orbit coupling are our DFT code's without it, plus the changes that VASP finds in r²SCAN, since our DFT code can't add it with our PAW files that hold 4f electrons in the core."], "caution": "The crystal's structure or ground state is in some doubt; see the notes after the results.", "structure": {"cell": {"a": 5.898, "b": 6.03, "c": 10.241, "beta": 124.74}, "sites": [["Sr", "4e", 0.2617, 0.0432, 0.7498], ["Pr", "2a", 0, 0, 0], ["Sb", "2d", 0.5, 0, 0.5], ["O", "4e", 0.1801, 0.0342, 0.2731], ["O", "4e", 0.2746, 0.6869, 0.0462], ["O", "4e", 0.3721, 0.2283, 0.0536]], "relaxed_in": "r²SCAN", "starting_structure": "a calculated one from the Open Quantum Materials Database"}, "values": {"bulk_modulus_GPa": 134, "shear_modulus_GPa": 64.7, "young_modulus_GPa": 167, "poisson_ratio": 0.29, "elastically_stable": true, "elastic_constants_GPa": {"C11": 207, "C12": 116, "C13": 78.5, "C22": 220, "C23": 73.7, "C33": 243, "C44": 64.6, "C55": 54.1, "C66": 82.0, "C15": -1.2, "C25": 11.6, "C35": -13.0, "C46": 9.6}, "density_g_per_cm3": 5.93, "hydrostatic_bulk_modulus_GPa": 134, "bulk_modulus_bounds_GPa": [134, 134], "shear_modulus_bounds_GPa": [62.4, 67.0], "universal_anisotropy_index": 0.37, "bulk_over_shear_modulus": 2.07, "young_moduli_along_x_y_z_GPa": [139, 148, 203], "linear_compressibilities_along_x_y_z_per_TPa": [2.55, 2.32, 2.6], "longitudinal_sound_speed_km_per_s": 6.1, "transverse_sound_speed_km_per_s": 3.3, "mean_sound_speed_km_per_s": 3.69, "debye_temperature_K": 445, "minimum_lattice_thermal_conductivity_W_per_m_K": 1.2}, "measured": ["Measured on Sr2PrSbO6 (tetragonal): density 6.02 g/cm³."], "ground_state": {"method": "r²SCAN", "program": "our DFT code", "energy_above_hull_meV_per_atom": 0, "magnetic_order_without_4f_moments": "none"}, "notes_on_the_results": {"notes": ["The remaining notes are on the crystal's structure and ground state.", "Learned potentials relaxed some other structures of this formula and put them higher, and DFT didn't calculate them, so one may still be lower."]}, "run_times": {"this_property": ["Our DFT code, r²SCAN relaxation in a fixed cell for the elastic constants, 9 runs (20 atoms, 72 k-points): from 14 s (1 step) to 31 s (5 steps) on 16 vCPUs (AMD EPYC), summing to 3.5 min."]}}